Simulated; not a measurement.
{"formula": "Rh4Si5", "space_group": "P2_1/m", "property": "dilute substitutional solute", "of": {"solute": "Sb"}, "method": {"name": "r²SCAN supercell, relaxed in a fixed cell and corrected for its strain", "program": "dft", "known_error": "In pure non-magnetic metals, plain r²SCAN missed 22 measured heats of solution by 0.13 eV on average and up to 0.5, 32 changes of volume by 0.6 Å³ and up to 3.8, with transition metals' the worst, and 18 bindings with a vacancy by 0.07 eV and up to 0.2, and all three heats at saturation were 0.3 to 0.7 eV too high; no compound was checked."}, "notes": ["One atom of Sb took the place of one of Si or Rh in a supercell of 108 atoms that repeats every 11.9 Å, and the atoms were relaxed in the fixed cell. Each of nine unlike sites was calculated.", "An element's sites are numbered in the order in which the structure lists them."], "values": {"replaces": "Si", "site": ["Si", "2e", 0.0236, 0.25, 0.8601], "heat_of_solution_from_its_element_eV": 0.95, "chemical_potential_of_the_replaced_atom_for_that_heat_from_its_element_eV": -0.1, "heat_of_solution_at_saturation_eV": 1.01, "change_of_volume_Å3_per_solute_atom": 9.7}, "structure": {"cell": {"a": 5.941, "b": 3.528, "c": 12.334, "beta": 100.03}, "sites": [["Rh", "2e", 0.1065, 0.25, 0.2735], ["Rh", "2e", 0.209, 0.25, 0.0503], ["Rh", "2e", 0.2878, 0.25, 0.7302], ["Rh", "2e", 0.3001, 0.25, 0.5002], ["Si", "2e", 0.0236, 0.25, 0.8601], ["Si", "2e", 0.4653, 0.25, 0.2237], ["Si", "2e", 0.4877, 0.25, 0.9227], ["Si", "2e", 0.6382, 0.25, 0.6356], ["Si", "2e", 0.8943, 0.25, 0.4235]], "relaxed_in": "r²SCAN", "starting_structure": "a calculated one from the Materials Project"}, "ground_state": {"method": "r²SCAN", "program": "dft", "energy_above_hull_meV_per_atom": 0, "magnetic_order": "none"}, "notes_on_the_results": {"notes": ["Its heat of solution on Si1 is 0.95 eV, counted from rhombohedral Sb (space group R-3m). That is for the growth of the host that favours the solute most, with a chemical potential, counted from the element at 0 K, of −0.10 eV for Si, in equilibrium with solid RhSi from the Materials Project. The heat would be 1.03 eV on Si5, 1.31 eV on Si4, 1.65 eV on Si3, 2.36 eV on Si2, 2.60 eV on Rh4, 3.40 eV on Rh3, 3.66 eV on Rh2 and 3.76 eV on Rh1, in the growth that favours each. So those differences needn't be site preferences. The Sb prefers the site of Si1 to that of Rh4 by 1.69 eV where the host is grown poorest in Si, and the site of Si1 to that of Rh4 by 1.63 eV where it is poorest in Rh. At saturation the heat on Si1 is 1.01 eV, with chemical potentials, counted from the elements at 0 K, of −0.06 eV for Sb and −0.10 eV for Si, in equilibrium with solid RhSi from the Materials Project and solid RhSb₃ from the Materials Project. The higher the heat at saturation, the less dissolves.", "With the Sb on Si1, relaxing moves the nearest atoms: 6 Rh by 0.11 Å outwards on average; 1 Si by 0.14 Å outwards. The Sb ends 0.05 Å off the site, and as nearest neighbours has 6 Rh at 2.53 to 2.68 Å and 1 Si at 2.91 Å. By the cell's stress and the host's bulk modulus, each atom of Sb would swell the crystal by 9.7 Å³, or 69% of a mean atom's volume. For the fixed cell's strain, 0.03 eV has been taken off its energy there. For a large misfit, larger cells changed the heats by up to 0.2 eV in our three tests, and may change them by more. This state has no moments, and no run started with one on the solute.", "On Si5 the Sb would change the volume by +8.7 Å³, and has 6 Rh at 2.53 to 2.70 Å and 2 Si at 2.86 Å. On Si4 it would change the volume by +9.1 Å³, and has 6 Rh at 2.51 to 2.67 Å and 2 Si at 2.75 Å. On Si3 it would change the volume by +8.1 Å³, and has 4 Rh at 2.58 to 2.63 Å and 5 Si at 2.65 to 2.89 Å. On Si2 it would change the volume by +9.6 Å³, and has 4 Rh at 2.45 to 2.55 Å and 4 Si at 2.69 to 2.78 Å. On Rh4 it would change the volume by +11.4 Å³, and has 6 Si at 2.61 to 2.81 Å and 4 Rh at 2.82 to 2.91 Å.", "No site between the atoms was calculated. Each cell was relaxed again after the Sb had been pushed 0.3 Å off its place, so that no symmetry could hold it. That gained no more than 0.02 eV. A lower form may still have been missed. Zero-point motion and the entropy of vibrations are left out."]}, "run_times": {"this_property": ["Choice of a supercell: 2 s on 16 vCPUs (AMD EPYC).", "r²SCAN single point, 21 runs: from 15 s (18 atoms, 576 k-points) to 4.6 min (108 atoms, 96 k-points) on 16 vCPUs, summing to 50 min.", "r²SCAN relaxation in a fixed cell, 27 runs (108 atoms, 12 k-points): from 55 s (4 steps) to 4.9 min (8 steps) on 16 vCPUs, summing to 49 min.", "Together these used 27 vCPU-hours.", "Its runs, timed or not, include those on the perfect crystal, but not any shared ones behind its elements' energies and its competing phases."]}}